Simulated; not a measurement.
{"formula": "Ag2Ta2O3F6", "space_group": "P2_12_12_1", "property": "relaxed structure and formation energy", "method": {"name": "r²SCAN", "program": "dft", "known_error": "On oxides and halides in our tests, it missed measured formation enthalpies by 0.07 eV per atom and volumes by 1% on average. Its competing phases and elements may have used any of our builds. Put on one zero, their energies agreed within 0.13 meV per atom in nine of ten, but about one magnetic run in fifty ended in another state."}, "notes": ["The values with spin–orbit coupling rest on a further run, with no atom moved. All the others leave it out.", "The hull is built from a list of measured and predicted phases of these elements, in the same method. Most of those were relaxed by a learned potential and then loosely by DFT, which in a few left the potential's cell as it was.", "In our tests the cohesive energies of 22 transition metals missed by 0.4 eV per atom on average, and a compound carries its elements' errors in proportion.", "A label such as Ag1 counts that element's sites, in the structure's order.", "The formation energy is relative to fcc Ag, bcc Ta, O₂ molecules and F₂ molecules.", "r²SCAN puts Cu's and Ag's filled d levels too high, so such a compound's gap is typically 1 to 2 eV too narrow, and can close.", "With spin–orbit coupling a gap in r²SCAN is usually too narrow, so it needn't be nearer the real one than the gap without."], "caution": "Some of these results are doubtful; see the notes after them.", "values": {"formation_energy_eV_per_atom": -2.714, "energy_above_hull_meV_per_atom": 0, "cohesive_energy_eV_per_atom": 5.44, "band_gap_eV": 3.42, "gap_is_direct": true, "least_direct_gap_eV": 3.42, "density_g_per_cm3": 6.68, "volume_Å3_per_atom": 14.15, "magnetic_order": "none", "formation_energy_with_spin_orbit_eV_per_atom": -2.71, "band_gap_with_spin_orbit_eV": 3.2, "least_direct_gap_with_spin_orbit_eV": 3.24, "dimensions_of_bonding": 3, "is_polar": false, "nearest_neighbours_Å": {"Ta–O": 1.89, "Ta–F": 1.94, "Ag–F": 2.35}, "neighbours": {"Ag1": "7 F at 2.35 to 2.87 Å and 1 O at 2.55 Å [1 more F at 3.13 Å]", "Ag2": "6 F at 2.38 to 2.58 Å and 1 O at 2.89 Å", "Ta1 and Ta2": "3 O at 1.89 to 1.95 Å and 3 F at 1.94 to 2.01 Å [TaO₃F₃ octahedron, angles 82 to 98°]", "O1": "2 Ta at 1.90 and 1.91 Å (158° apart)", "O2": "2 Ta at 1.91 and 1.95 Å (146° apart) and 1 Ag at 2.55 Å", "O3": "2 Ta at 1.89 and 1.95 Å (148° apart) and 1 Ag at 2.89 Å", "F1, F5 and F6": "1 Ta at 1.97 to 2.01 Å and 3 Ag at 2.46 to 2.87 Å", "F2": "1 Ta at 2.00 Å and 2 Ag at 2.35 and 2.49 Å", "F3 and F4": "1 Ta at 1.94 Å and 1 Ag at 2.38 to 2.53 Å (Ta–F–Ag 143 to 145°)"}, "shortest_distances_of_other_pairs_Å": {"Ag–Ta": 3.34, "Ta–Ta": 3.69, "Ag–Ag": 3.76}, "lowest_mixture_of_other_formulas": [{"formula": "Ag3TaF8", "space_group": "C2/c", "share_of_atoms": 0.513, "formation_energy_eV_per_atom": -2.383, "structure_is_by_analogy": true}, {"formula": "TaO2F", "space_group": "P3_121", "share_of_atoms": 0.444, "formation_energy_eV_per_atom": -3.283, "structure_is_from": "our own calculations"}, {"formula": "Ag2F", "space_group": "P-3m1", "share_of_atoms": 0.026, "formation_energy_eV_per_atom": -0.847, "structure_is_from": "the Materials Project"}, {"formula": "AgO", "space_group": "P2_1/c", "share_of_atoms": 0.017, "formation_energy_eV_per_atom": -0.156, "structure_is_from": "the Materials Project"}], "energy_above_that_mixture_meV_per_atom": -9}, "structure": {"cell": {"a": 5.619, "b": 9.096, "c": 14.398}, "sites": [["Ag", "4a", -0.0346, 0.1841, 0.4024], ["Ag", "4a", 0.0373, 0.5664, 0.8281], ["Ta", "4a", 0.0548, 0.02, 0.9493], ["Ta", "4a", 0.0541, 0.273, 0.1537], ["O", "4a", -0.0602, 0.6789, 0.4638], ["O", "4a", 0.1557, 0.9308, 0.3868], ["O", "4a", 0.1621, 0.6077, 0.6348], ["F", "4a", 0.0366, 0.8304, 0.8835], ["F", "4a", 0.0568, 0.3512, 0.2832], ["F", "4a", 0.2462, 0.1157, 0.2056], ["F", "4a", 0.2222, 0.6656, 0.3022], ["F", "4a", 0.2509, 0.902, 0.0393], ["F", "4a", 0.214, 0.4319, 0.4789]], "relaxed_in": "r²SCAN", "before_relaxation": {"source": "a guess, made by putting other elements into another crystal's structure, and relaxing or resizing it with learned potentials", "space_group": "P2_12_12_1", "cell": {"a": 5.635, "b": 9.984, "c": 13.787}, "sites": [["Ag", "4a", 0.0003, 0.1905, 0.4063], ["Ag", "4a", 0.0037, 0.5455, 0.8051], ["Ta", "4a", 0.001, 0.0315, 0.99], ["Ta", "4a", 0.001, 0.3139, 0.1508], ["O", "4a", 0.0004, 0.6316, 0.3907], ["O", "4a", 0.2435, 0.871, 0.436], ["O", "4a", 0.2455, 0.633, 0.5667], ["F", "4a", 0.0011, 0.9124, 0.8771], ["F", "4a", 0.0049, 0.4996, 0.2017], ["F", "4a", 0.2291, 0.279, 0.2562], ["F", "4a", 0.2341, 0.7818, 0.246], ["F", "4a", 0.2335, 0.8998, 0.047], ["F", "4a", 0.2378, 0.4024, 0.4543]]}}, "notes_on_the_results": {"notes": ["DFT reaches this structure both by itself and after a learned potential has taken the relaxation's first steps. No distortion of lower symmetry was looked for, except any that an order of spins or orbitals brings, so the crystal may be unstable against one.", "The crystal's relaxation moved far from the starting structure.", "Through its 1 O and 7 F, Ag1 shares faces with 1 Ag and 1 Ta, edges with 4 Ag and 2 Ta, and corners with 2 Ag and 2 Ta. Through its 1 O and 6 F, Ag2 shares a face with 1 Ag, edges with 2 Ag and 1 Ta, and corners with 6 Ta. Through its 3 O and 3 F, Ta1 shares a face with 1 Ag, edges with 2 Ag, and corners with 4 Ag and 3 Ta (Ta–O–Ta 146 to 158°). Through its 3 O and 3 F, Ta2 shares an edge with 1 Ag, and corners with 4 Ag and 3 Ta (Ta–O–Ta 146 to 158°).", "Another structure of this formula, one built by analogy with a form of K₂Ta₂O₃F₆, in space group P2_1/c, lies 18 meV per atom above the crystal.", "No moments survive from a start with parallel spins.", "The band gap is direct, at Γ. The valence bands are as high at the zone-boundary point k = (0, 0.5, 0.5), to within 0.01 eV. Here k is in the reciprocal axes of the conventional cell.", "Its band edges weren't searched for again with spin–orbit coupling, so its gap with that may be too wide."]}, "run_times": {"relaxation_and_ground_state": ["The learned potential PET-MAD, first guess at the structure, which DFT may not use (52 atoms): 35 s on 4 vCPUs (AMD EPYC).", "r²SCAN single point, 3 runs (52 atoms): from 21 s (16 k-points, spin-polarised) to 25 s (12 k-points, spin-polarised) on 16 vCPUs (AMD EPYC), summing to 69 s.", "r²SCAN single point (52 atoms, 12 k-points): 36 s on 4 vCPUs (AMD EPYC).", "r²SCAN relaxation, 3 runs (52 atoms): from 10 s (12 k-points, 2 steps) to 42 s (12 k-points, 13 steps) on 16 vCPUs (AMD EPYC), summing to 89 s.", "r²SCAN single point with band energies, 2 runs (52 atoms, 12 k-points): 33 s (bands at 37 k-points) and 84 s (bands at 15 k-points) on 16 vCPUs.", "r²SCAN+SOC single point with band energies (52 atoms, 12 k-points, bands at 10 k-points): 2.6 min on 16 vCPUs (Intel Xeon).", "Together these used 2.0 vCPU-hours."]}}